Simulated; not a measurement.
{"formula": "MgSi2B12", "space_group": "Pnma", "property": "point defect", "of": {"defect": "Ge on Si's site", "site": ["Si", "4c", 0.4155, 0.25, 0.1012]}, "method": {"name": "HSE06 supercell at one k-point, with the atoms held where r²SCAN left them after a search in PBEsol, and corrected for its size", "program": "VASP 6.6.1, with our DFT code for the band gap and the permittivities, and pydefect 0.10.1 for the correction"}, "notes": ["VASP then ran HSE06 on one of the defect's structures and on the perfect cell, with the atoms held. Those are the states that were stable in r²SCAN or might become so, and the hybrid hasn't tested any other charge. The valence-band top is the perfect cell's highest level, moved by r²SCAN's step from its k-point to the true top, and the gap of 2.6 eV is HSE06's by our DFT code.", "An electron that might trap itself beside it wasn't sought. Only the nearest neighbours are listed, so longer bonds may be left out.", "The remaining notes are on the crystal's structure and ground state.", "The gap in r²SCAN is typically 20 to 30% too narrow, by our tests."], "caution": "Some of these results are doubtful; see the notes after them.", "values": {"host_band_gap_eV": 2.64, "stable_charges": [0], "transition_levels": []}, "structure": {"cell": {"a": 11.003, "b": 6.113, "c": 8.377}, "sites": [["Mg", "4c", 0.0709, 0.25, 0.1589], ["Si", "4c", 0.0817, 0.25, 0.8679], ["Si", "4c", 0.4155, 0.25, 0.1012], ["B", "4c", 0.1007, 0.25, 0.4454], ["B", "4c", 0.1534, 0.25, 0.6487], ["B", "4c", 0.3526, 0.25, 0.3454], ["B", "4c", 0.403, 0.25, 0.5569], ["B", "8d", 0.1693, 0.5148, 0.9668], ["B", "8d", 0.1728, 0.017, 0.5301], ["B", "8d", 0.2082, 0.5919, 0.1662], ["B", "8d", 0.213, 0.091, 0.3335]], "relaxed_in": "r²SCAN", "starting_structure": "a measured one from the Crystallography Open Database"}, "ground_state": {"method": "r²SCAN", "program": "our DFT code", "energy_above_hull_meV_per_atom": 0, "magnetic_order": "none"}, "notes_on_the_results": {"notes": ["Charges from +2 to −2 were calculated, in a supercell of 120 atoms whose images lie 10.4 Å apart. There, at one mean-value k-point, away from Γ, VASP relaxed 16 defect structures with PBEsol, and then, with r²SCAN, the best at each charge that the defect held. A relaxation stops, often at its first step in the second functional, once it is predicted to gain under 4 meV more in the first or 8 meV in the second, and that gain is counted. One that runs out of steps may have up to 50 meV left. The size correction (after Kumagai and Oba) uses a static permittivity of 9.2 to 11.9 by axis. Of two sites it is on the one that is lowest at a charge of 0, by 0.04 eV in PBEsol. Its other charges were started only there, and on another site its levels may differ.", "The defect is neutral at every Fermi level, with no level found in the gap. No positive state was found to be stable in the gap. No negative state was found to be stable in the gap.", "Counting from the valence-band top, the study from r²SCAN's energies, in the same gap, has no level in the gap.", "At a charge of 0, it has 4 B at 2.02 to 2.20 Å, where Si had 4 B at 1.99 to 2.16 Å.", "HSE06 often makes so wide a gap too narrow, by a few tenths of an eV or, in the widest, by over 2 eV, so levels may lie further from one edge or both than is given, and one just inside the true gap may be missed."], "on_the_method": {"known_error": "This sort of defect wasn't checked systematically, but donors' levels deeper than 0.1 eV were 0.3 eV from measured ones on average, and anion vacancies' 0.5 eV."}}, "run_times": {"this_property": ["Our DFT code, r²SCAN single point (60 atoms, 16 k-points): 11 s on 4 vCPUs (AMD EPYC).", "Our DFT code, HSE06 single point with band energies (60 atoms, 16 k-points, bands at 4 k-points): 3.1 min on 32 vCPUs (AMD EPYC).", "Our DFT code, r²SCAN single point with band energies (60 atoms, 54 k-points, bands at 4 k-points): 25 s on 16 vCPUs (Intel Xeon).", "Our DFT code, r²SCAN DFPT Γ-point phonons, permittivity and Born charges with their ground state (60 atoms, 36 k-points, further k-points of its own for the field's response): 2.7 min on 16 vCPUs (Intel Xeon).", "pydefect, finite-size charge corrections, 12 runs: 2 to 4 s each on 4 vCPUs (AMD EPYC), summing to 36 s.", "Its runs, timed or not, include those on the perfect crystal, and the semilocal search for the defect's structures."]}}